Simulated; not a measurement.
{"formula": "HfZr3Sb2", "space_group": "P-4m2", "property": "optical response and colour of a metal", "method": {"name": "r²SCAN", "program": "dft", "known_error": "In our tests on 21 metals, its reflectance near 633 nm missed the measured one by 4 percentage points in the median, but by 19 to 28 in copper, TiN and AuAl₂, and in an earlier test by 38 in VN."}, "notes": ["The spectrum is that of independent particles, without local fields or spin–orbit coupling. The free electrons' damping isn't calculated, but taken as 0.1 eV. The transitions between bands are smeared by 0.1 eV, and their lifetimes, which would smooth peaks and dips, are left out.", "A reflectance is a flat surface's at normal incidence, and the colour is that of its mirror reflection in daylight. They and ε are means over polarisations. The film is free-standing and has that mean ε, and the sunlight is AM1.5G. The sphere is far smaller than the wavelength, and a value for a range is a mean over photon energy.", "The lowest plasmon is taken as the first energy at which ε₁ rises through zero with an ε₂ under 2, or under 5 if that zero is sharp. The strongest peak of energy loss can lie far higher. Over 8 eV ε₁ often grazes zero, so the plasmon can be many eV wide, and another zero could have counted. Its energy hasn't been tested against measurement."], "structure": {"cell": {"a": 4.086, "c": 8.079}, "sites": [["Hf", "1a", 0, 0, 0], ["Zr", "1b", 0.5, 0.5, 0], ["Zr", "2g", 0, 0.5, 0.3649], ["Sb", "2g", 0, 0.5, 0.7293]], "relaxed_in": "r²SCAN", "starting_structure": "a calculated one from the Alexandria database"}, "values": {"unscreened_plasma_energy_of_free_electrons_eV": 3.69, "least_unscreened_plasma_energy_over_polarisations_eV": 2.36, "polarisation_of_plasmon_and_onset": "across c", "lowest_plasmon_eV": 17.36, "interband_onset_eV": null, "reflectance_percent": {"450 nm": 51, "550 nm": 51, "633 nm": 52, "650 nm": 52}, "permittivity_at_633_nm": {"ε1": 3.0, "ε2": 21}, "interband_ε2": {"0.5 eV": 60, "0.75 eV": 32, "1 eV": 27, "1.25 eV": 23, "1.5 eV": 18, "2 eV": 20, "3 eV": 12, "5 eV": 9.4}, "colour_CIELAB": {"L*": 77, "a*": 0, "b*": 1, "C*": 1}, "sunlight_absorbed_by_an_opaque_piece_percent": 45, "daylight_through_a_10_nm_film_percent": 24, "width_of_hyperbolic_range_eV": 0.0, "absorption_of_a_small_sphere_in_water_um2_per_um3": {"400 to 700 nm": 15, "700 to 1350 nm": 6.2}, "mean_interband_ε2_from_800_to_2500_nm": 29}, "ground_state": {"method": "r²SCAN", "program": "dft", "energy_above_hull_meV_per_atom": 14, "magnetic_order": "none"}, "notes_on_the_results": {"notes": ["The free electrons' plasma energy is 3.69 eV (4.2 across c and 2.4 along c). The plasmon is given for light polarised across c, where the crystal conducts best. That polarisation's ε₁ first rises through zero at 1.43 eV, but with an ε₂ of 17 that is too damped to count as a plasmon. The lowest zero that is sharp, or has little loss, is the plasmon at 17.36 eV.", "Up to 8 eV, the mean ε₂ of the transitions between bands has a local peak of 11 at 5.7 eV. For light polarised across c, the ε₂ of the transitions between bands is already over 1 at 0.3 eV, the lowest energy that is looked at, so no onset is given. A clear window, in which it stays under 1 just above the plasmon, is looked for only where the plasmon lies under 5 eV.", "The absorption of a small sphere of it in water has no strong, clear peak between 0.5 and 5 eV, but rises to 42 μm² per μm³ by 5 eV. The sphere's plasmon needs ε₁ near −3.5 and a small ε₂.", "From 5.54 eV to 6.57 eV, ε₁ is negative for one polarisation and positive for another, and that is the widest of several such stretches. But to count as hyperbolic it has to be larger in size than ε₂ in both, and no such range is 0.05 eV wide. Within that stretch it comes nearest at 6.00 eV, where ε is −3.2 + 10i across c and 2.6 + 9.3i along c."]}, "run_times": {"this_property": ["r²SCAN single point with independent-particle optics (6 atoms, 432 k-points, 106 bands, k·p interpolation between the k-points): 91 s on 4 vCPUs (AMD EPYC)."]}}